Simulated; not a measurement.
{"formula": "MgMnTiS4", "space_group": "Imma", "property": "lattice thermal conductivity", "of": {"temperature_K": 600}, "method": {"name": "the phonons' Boltzmann equation with three-phonon, four-phonon and isotope scattering but none by electrons or spins, and wave-like tunnelling between branches, on forces from r²SCAN", "program": "The DFT code, phono3py 4.13 and FourPhonon 1.3, with our own scripts for the force constants", "known_error": "In our tests near 300 K, some in PBEsol, crystals that were too anharmonic for this method or had imaginary modes came out at 0.3 to 4 times the measured value."}, "notes": ["The crystal is taken as perfectly ordered, and any mixing of its elements on one kind of site, as in a solid solution, would usually lower the conductivity, and greatly if their masses differ widely.", "An element's sites are numbered in the order in which the structure lists them.", "The supercells' electrons are smeared by 0.2 eV, which weakens any anomaly that comes from the Fermi surface.", "Wavevectors q are in the reciprocal axes of the conventional cell.", "The remaining notes are on the crystal's structure and ground state.", "Without a U, r²SCAN can turn an insulating sulfide or selenide with moments into a metal, as r²SCAN did GaV₄S₈ in our tests, though most such metals had no gap in HSE06 either.", "r²SCAN can give a metal moments that are too large, or that the real one lacks, and can choose the wrong order."], "caution": "Some of these results are doubtful; see the notes after them.", "structure": {"cell": {"a": 7.204, "b": 7.275, "c": 10.691}, "sites": [["Mg", "4e", 0, 0.25, 0.6147], ["Mn", "4a", 0, 0, 0], ["Ti", "4c", 0.25, 0.25, 0.25], ["S", "8h", 0, 0.0188, 0.247], ["S", "8i", 0.2317, 0.25, 0.0208]], "relaxed_in": "r²SCAN", "starting_structure": "a calculated one from the Materials Project"}, "values": {"conductivity_W_per_m_K": null}, "ground_state": {"method": "r²SCAN", "program": "dft", "energy_above_hull_meV_per_atom": 67, "magnetic_order": "ferromagnetic", "kind_of_order_is_decided_in_this_method": false}, "notes_on_the_results": {"notes": ["The conductivity isn't settled, since in displacements as large as thermal motion's at 600 K the cubic forces are 30.3% of the harmonic ones, and we trust force constants of the lattice at rest only up to 30%. The fitted force constants give no imaginary phonon.", "Its phonons' widths are on average 10.2% of their frequencies, where we trust this perturbation theory only up to 8%. The solution itself came to 1.48 W/(m K), as a mean over directions. That and the figures below may be far off, and count as no values. In our tests, crystals that were too anharmonic mostly came out at 0.4 to 0.9 times their measured conductivities, but CuI at 4 times. The force constants were fitted to the forces in 100 randomly displaced supercells, without the long-range forces of Born charges, which need a gap.", "By direction, the solution came to 1.64 W/(m K) along a, 1.38 along b and 1.42 along c.", "The forces are those of the ferromagnetic state that was calculated, at 0 K. Heat that the spins carry is left out, and so is their scattering of phonons. That scattering would lower the lattice's part, above all where the spins are disordered. In r²SCAN the crystal has no gap, or one of under 0.1 eV. Heat that electrons carry, which is most of a good metal's, is left out, and so is their scattering of phonons. In our test, InAs, InSb and black phosphorus, whose calculated gaps are under 0.1 eV, came within 13% of their measured conductivities. Cu, TiC and θ-TaN came within 15% of the lattice's part in published calculations that have that scattering, but W was 4 times as high. Al was about 2 to 3.5 times as high as published even without it. TiN, HfN, TaC and NbC, which were checked for their high values, were 4 to 9 times as high as published lattice parts.", "The heat capacity is 2.02 MJ/(m³ K). In displacements as large as classical thermal motion's, the cubic forces are 30% of the harmonic ones. The strongest bonds set that figure, which says little of a loosely held atom. Over all the modes, most of which carry little heat, the phonons' widths are on average 10.2% of their frequencies. Four-phonon collisions make 17% of the scattering of those that carry the heat.", "Half of the heat is carried by phonons below 41 cm⁻¹, and nine tenths below 140, in a spectrum that reaches 385 and whose widest gap runs from 298 to 326. Half is carried by free paths of over 19 nm, in modes that hold 0.37% of the heat capacity. Half is carried by phonons that are faster than 3.0 km/s, and half by those that live longer than 5.4 ps. These medians follow whichever modes still carry the heat, so more scattering can raise them.", "By frequency, in steps of 25 cm⁻¹ from zero, the shares of the heat are 22, 42, 18, 2, 4, 3, 2, 1 and 2%, with 5% above 225. By branch, counted from the lowest at each wavevector, the first 6 carry 27, 36, 20, 1, 0 and 0%, and the other 36 together 16%.", "These are the 8 modes with the largest shares of the heat on this mesh of 630 wavevectors, each with its number of equivalent wavevectors, its frequency, speed and lifetime, and their joint share: branch 3 at q = (0, 1/7, 0), ×2, 39 cm⁻¹, 5.7 km/s, 14 ps, 4.3%; branch 2 at q = (1/9, 1/7, 1/5), ×8, 35 cm⁻¹, 3.3 km/s, 12 ps, 3.5%; branch 1 at q = (0, 0, 1/5), ×2, 21 cm⁻¹, 3.3 km/s, 35 ps, 3.5%; branch 2 at q = (1/9, 0, 0), ×2, 18 cm⁻¹, 3.5 km/s, 40 ps, 3.3%; branch 3 at q = (1/9, 0, 0), ×2, 32 cm⁻¹, 6.0 km/s, 13 ps, 3.2%; branch 2 at q = (0, 1/7, 0), ×2, 23 cm⁻¹, 3.4 km/s, 24 ps, 2.7%; branch 1 at q = (1/9, 1/7, 0), ×4, 28 cm⁻¹, 3.4 km/s, 15 ps, 2.7%; branch 2 at q = (0, 0, 1/5), ×2, 22 cm⁻¹, 3.4 km/s, 26 ps, 2.7%. The modes nearest Γ also stand for the longer waves that the mesh misses, so their shares, and those of the lowest frequencies, depend on the mesh. The four-phonon rates are sampled at random, so the lifetime and share of a mode that is scattered mostly that way can be far off.", "It would be 15% higher without four-phonon scattering, the same with one isotope of each element, and the same by relaxation times. Tunnelling between modes gives 32% of it, or 0.47 W/(m K), which is left out of the shares of the heat above. Our own correction for the longest sound waves, which phono3py's mesh samples poorly, gives 12% of the conductivity. In grains of 100 nm, whose walls scatter every phonon, it is 1.23 W/(m K), or 83% as much. That includes 0.47 W/(m K) of tunnelling, which was calculated again with the walls' scattering added to the modes' widths. Of the heat in those grains, tunnelling aside, half is carried below 48 cm⁻¹ and nine tenths below 178, and the lowest three branches carry 77%. With tunnelling, the conductivity within such a grain is 1.39 W/(m K) along a, 1.15 along b and 1.16 along c. Tunnelling isn't calculated again for the mean values without four-phonon scattering and with one isotope of each element, but is held at 0.47 W/(m K).", "By the fitted force constants, the lowest optical mode at Γ is 79 cm⁻¹, moving the atoms mostly along c, with 77% of its kinetic energy on Mn and 15% on S (14% on S1); and the lowest mode of the waves that double the cell, at q = (0, 1/2, 1/2), is 49 cm⁻¹, with 45% of its kinetic energy on S (23% on S2 and 23% on S1), 28% on Ti and 21% on Mn. A mode can be low because its atoms are heavy, so these shares needn't show which atom is held most loosely.", "At 600 K its phonons are strongly damped. Heat then also shifts their frequencies, which is left out, and can change the value by a third or more.", "A separate calculation of its harmonic spectrum, by frozen waves, found no imaginary mode at its own wavevectors.", "The remaining notes are on the crystal's structure and ground state.", "The magnetic order is undecided, since the lowest states are too close to rank with confidence."]}, "run_times": {"this_property": ["Drawing of randomly displaced supercells: 1 s on 4 vCPUs (Intel Xeon).", "r²SCAN single point, 104 runs (spin-polarised): from 35 s (42 atoms, 24 k-points) to 6.0 min (70 atoms, 50 k-points) on 16 vCPUs, summing to 2.9 h.", "phono3py and FourPhonon, phonon Boltzmann transport with three-phonon scattering and randomly sampled four-phonon processes, after a fit of force constants to given forces (14 atoms, 630 three-phonon q-points): 3.6 min on 16 vCPUs (Intel Xeon).", "Together these used 48 vCPU-hours."]}}